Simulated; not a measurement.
{"formula": "La5In2Ge2", "space_group": "Cmce", "property": "orbital make-up of the electronic states", "method": {"name": "r²SCAN, with Löwdin's projections of the states", "program": "our DFT code", "known_error": "In our tests on 61 crystals, our DFT code and VASP agreed within 0.05 eV on a centre and 1 point on a share nine times in ten, but another choice of orbitals often changes a share by 10 to 60% of itself, and typically moves a centre by 0.1 eV, or by 0.3 for an early metal's d and 0.7 for a metal's p."}, "notes": ["Our DFT code projects the states on free atoms' orbitals, made orthogonal by Löwdin's method, and our own script averages over energy, so counts and shares are approximate.", "A shell's centre is the mean energy of the middle 80% of its filled states, over all its element's atoms, and its marks are the means around their 10% and 90% points. Its count includes its share of the bonds, so a formally empty shell has one too.", "Energies are from the Fermi level, and states are counted down to −12 eV, or −17 for La 5d, In 5s, In 5p, Ge 4s and Ge 4p. A shell may have gaps between its marks, so its centre is a mean and needn't be a level. Weight in a distant band can pull a mark far out, and the centre too.", "Densities of states are of both spins, and are converged to about 5%, except beside narrow peaks and in dips. Those at the Fermi level are averaged over about 0.1 eV, so beside a steep edge they take in its tail.", "The rest of the states lies in shells that aren't named, such as most elements' outer s, or in no orbital, as between the atoms. Most metals' empty p shells aren't projected on, so their neighbours' counts and shares take in part of that weight.", "The d shell of La is wide enough to take in part of the neighbours' states, so its weight in the filled states and at the Fermi level can be too high.", "The f shell of La is empty in the free atom, so its count is mixed in from other states, and its weight in the filled states and at the Fermi level depends much on the projection.", "These states are calculated without spin–orbit coupling, which would split In 5p."], "caution": "The crystal's structure or ground state is in some doubt; see the notes after the results.", "structure": {"cell": {"a": 16.561, "b": 8.162, "c": 8.283}, "sites": [["La", "4a", 0, 0, 0], ["La", "16g", 0.1282, 0.1849, 0.3227], ["In", "8d", 0.2167, 0, 0], ["Ge", "8f", 0, 0.1176, 0.6219]], "relaxed_in": "r²SCAN", "starting_structure": "a calculated one from the Alexandria database"}, "values": {"filled_shells": {"La 5d": {"electrons_per_atom": 2.1, "centre_eV": -1.53, "lower_mark_eV": -5.5, "upper_mark_eV": -0.2}, "La 4f": {"electrons_per_atom": 0.1, "centre_eV": -1.02, "lower_mark_eV": -3.6, "upper_mark_eV": -0.1}, "In 5s": {"electrons_per_atom": 1.3, "centre_eV": -5.16, "lower_mark_eV": -5.7, "upper_mark_eV": -3.8}, "In 5p": {"electrons_per_atom": 2.1, "centre_eV": -1.06, "lower_mark_eV": -2.5, "upper_mark_eV": -0.3}, "Ge 4s": {"electrons_per_atom": 1.4, "centre_eV": -7.89, "lower_mark_eV": -8.8, "upper_mark_eV": -6.4}, "Ge 4p": {"electrons_per_atom": 2.9, "centre_eV": -1.81, "lower_mark_eV": -3.1, "upper_mark_eV": -0.7}}, "states_at_the_fermi_level_per_eV_per_atom": 0.87, "mean_states_per_eV_per_atom_in_ranges_from_the_fermi_level": {"−1.5 to 0 eV": 0.96, "−0.3 to 0 eV": 0.99, "0 to 0.3 eV": 0.95, "0 to 1.5 eV": 0.9}, "shares_at_the_fermi_level_percent": {"La 5d": 62, "In 5p": 19, "Ge 4p": 7, "La 4f": 6, "In 5s": 1, "the rest": 4}, "states_at_the_fermi_level_per_eV_per_atom_of_its_element": {"La 5d": 0.97, "La 4f": 0.095, "In 5s": 0.038, "In 5p": 0.75, "Ge 4s": 0.018, "Ge 4p": 0.27}}, "ground_state": {"method": "r²SCAN", "program": "our DFT code", "energy_above_hull_meV_per_atom": 90, "magnetic_order": "antiferromagnetic", "kind_of_order_is_decided_in_this_method": false}, "notes_on_the_results": {"notes": ["Within 1.5 eV of the Fermi level the density of states, per eV and atom and averaged over about 0.1 eV, is highest (1.41) at the upper end of that range. Within 1.5 eV of the Fermi level it is lowest (0.64) at +1.00 eV.", "The remaining notes are on the crystal's structure and ground state.", "The magnetic order is undecided, since the lowest states are too close to rank with confidence. DFT often gives a metal weak moments that the real one lacks, so this one's may not be real."]}, "run_times": {"this_property": ["Our DFT code, r²SCAN single point with density of states (36 atoms, 75 k-points, 324-point k-mesh for the density of states, spin-polarised): 59 min on 16 vCPUs (Intel Xeon)."]}}